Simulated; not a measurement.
{"formula": "ZrAuAl2", "space_group": "Cmcm", "property": "electric field gradients and quadrupole couplings", "method": {"name": "r²SCAN", "program": "dft", "known_error": "These runs use's own PAW data, which differ from the ground state's."}, "notes": ["The gradients are for atoms at rest. Vzz is the tensor's principal value of largest size. A coupling is the size of eQVzz/h, for the isotope's tabulated quadrupole moment Q (Stone, IAEA, INDC(NDS)-0833, 2021).", "Spin–orbit coupling is left out, which can move the gradients at and beside Au. In our tests it moved some heavy elements' by next to nothing, and Bi's in Bi₂Se₃ by over half."], "caution": "Some of these results are doubtful; see the notes after them.", "values": {"sites": {"Zr": {"Vzz_1e21_V_per_m2": 2.12, "asymmetry": 0.19, "isotope": "91Zr", "quadrupole_coupling_size_MHz": 9.01, "highest_NQR_line_MHz": 2.68}, "Au": {"Vzz_1e21_V_per_m2": 20.9, "asymmetry": 0.76, "Vzz_axis": "along c", "isotope": "197Au", "quadrupole_coupling_size_MHz": 277, "highest_NQR_line_MHz": 151}, "Al": {"Vzz_1e21_V_per_m2": 1.15, "asymmetry": 0.29, "isotope": "27Al", "quadrupole_coupling_size_MHz": 4.07, "highest_NQR_line_MHz": 1.2}}}, "structure": {"cell": {"a": 4.106, "b": 10.285, "c": 6.73}, "sites": [["Zr", "4c", 0, 0.0632, 0.25], ["Au", "4c", 0, 0.7749, 0.25], ["Al", "8f", 0, 0.3784, 0.0558]], "relaxed_in": "r²SCAN", "starting_structure": "a calculated one from the Alexandria database"}, "ground_state": {"method": "r²SCAN", "program": "dft", "energy_above_hull_meV_per_atom": 50, "magnetic_order": "none"}, "notes_on_the_results": {"notes": ["By Löwdin's projections in the DFT code, Au's d orbitals hold 9.51 electrons, and dxy + dx²−y² − (dxz + dyz)/2 − dz² is −0.01, with z along the axis of Vzz. These counts move charge from anions to cations, so they compare only between sites with like neighbours, and to about 0.03 electron. A positive imbalance makes Vzz more positive, but uneven p orbitals, which aren't counted, often outweigh it.", "The gradient at Au is less sure than the known error says. Those of linear gold(I) were 11 to 38% too small, and those of square-planar gold(III) up to 1.9 mm/s off, most of all where the measured one is near zero.", "At Zr and Al, a coarser mesh of k-points may change the gradient by up to a quarter, or by 0.04 × 10²¹ V/m² where it is small.", "The remaining notes are on the crystal's structure and ground state.", "Another structure of this formula, one from Alexandria in space group P4/mmm, lies 17 meV per atom below the crystal."]}, "run_times": {"this_property": ["r²SCAN single point with electric field gradients (8 atoms, 2,880 k-points): 44 s on 4 vCPUs (Intel Xeon).", "r²SCAN single point with electric field gradients on a coarser k-mesh as a check (8 atoms, 1,344 k-points): 46 s on 4 vCPUs (Intel Xeon).", "r²SCAN single point (8 atoms, 600 k-points): 18 s on 4 vCPUs (AMD EPYC).", "Together these used 7.2 vCPU-minutes."]}}